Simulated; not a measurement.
{"formula": "CaHAsO4·H2O", "space_group": "Pbcn", "property": "point defect", "of": {"defect": "Cl on O's site", "site": ["O", "8d", 0.1074, 0.0051, 0.6595]}, "method": {"name": "r²SCAN+rVV10 supercell at one k-point, searched from several starting structures in PBEsol, relaxed in VASP, given its energies by single points in our DFT code, corrected for its size, and set against HSE06's band edges", "program": "VASP 6.6.1 for the supercells' structures, with our DFT code for their energies, our DFT code for the band edges and the permittivity, and pydefect 0.10.1 for the correction", "known_error": "Twenty donors' levels were 0.15 eV from measured ones on average, but the seven deeper than 0.1 eV were 0.4 off and the worst 1.4; formation energies were 0.5 eV off for Schottky and Frenkel pairs, nearly all in halides, and a like calculation of neutral oxygen vacancies was 0.8 eV off. All those tests but the oxygen vacancies' had VASP's energies for the supercells, and not our DFT code's. The cells weren't relaxed again in our DFT code, which would usually change the energies only slightly."}, "notes": ["The remaining notes are on the crystal's structure and ground state.", "The gap in r²SCAN+rVV10 is typically 20 to 30% too narrow, by our tests."], "caution": "Some of these results are doubtful; see the notes after them.", "values": {"host_band_gap_eV": 6.28, "stable_charges": [1, -1], "transition_levels": [{"charges": "+1/-1", "above_valence_band_eV": 3.92, "below_conduction_band_eV": 2.36}], "formation_energy_with_fermi_level_at_valence_band_top_eV": {"+1": -2.0, "0": 2.63, "-1": 5.83}, "formation_energy_with_fermi_level_in_mid_gap_eV": 1.13, "growth_for_these_energies": {"favours_the_defect": "most", "chemical_potentials_from_elements_at_0_K_eV": {"Cl": -1.64, "O": -1.78}, "in_equilibrium_with": ["H₂ gas at 1000 K and 1 bar", "solid Ca₅(AsO₄)₃(OH) from the Materials Project", "solid Ca₅(AsO₄)₃Cl from the Materials Project"]}}, "structure": {"cell": {"a": 6.877, "b": 7.885, "c": 15.766}, "sites": [["Ca", "8d", 0.1238, 0.1844, 0.0459], ["H", "8d", 0.0841, 0.1254, 0.6498], ["H", "8d", 0.172, 0.0126, 0.2137], ["H", "8d", 0.1857, 0.236, 0.3118], ["As", "8d", 0.1258, 0.4393, 0.8875], ["O", "8d", 0.0438, 0.303, 0.577], ["O", "8d", 0.0448, 0.3677, 0.364], ["O", "8d", 0.1074, 0.0051, 0.6595], ["O", "8d", 0.2037, 0.0626, 0.465], ["O", "8d", 0.2181, 0.3533, 0.7943]], "relaxed_in": "r²SCAN+rVV10", "starting_structure": "a measured one from the Crystallography Open Database"}, "ground_state": {"method": "r²SCAN+rVV10", "program": "our DFT code", "energy_above_hull_meV_per_atom": 5, "magnetic_order": "none"}, "notes_on_the_results": {"notes": ["Charges from +1 to −1 were calculated, in a supercell of 160 atoms whose images lie 10.5 Å apart. There, at one mean-value k-point, away from Γ, VASP relaxed 13 defect structures with PBEsol, and then, with r²SCAN+rVV10, the best at each charge that the defect held. A relaxation stops, often at its first step in the second functional, once it is predicted to gain under 4 meV more in the first or 8 meV in the second, and that gain is counted. One that runs out of steps may have up to 50 meV left. The size correction (after Kumagai and Oba) uses a static permittivity of 6.5 to 8.1 by axis. Of three sites it is on the one that is lowest at a charge of +1, by 0.72 and 0.87 eV in PBEsol. Its other charges were started only there, and on another site its levels may differ. Of the five sites that O has, only three were calculated.", "Aligned by the mean electrostatic potential, HSE06's valence-band top lies 0.81 eV below r²SCAN+rVV10's, and its conduction-band bottom 0.51 eV above r²SCAN+rVV10's, whose gap is 4.95 eV with the supercell's settings. Unless it is said below, a deep level stays put while those edges move, so its depth changes by that edge's shift.", "The formation energies and levels are from single points in our DFT code with r²SCAN+rVV10, at the same k-point, on the structures that VASP relaxed: the perfect cell's and the defect's at charges of +1, 0 and −1. The elements' energies are our DFT code's too, as the chemical potentials are. The structures, the spins and the orbitals that decide which states count are VASP's. So are r²SCAN's own gap and band edges above.", "The level (+1/−1) takes more than one electron at once (negative U), and there the charge 0 lies 0.72 eV higher.", "At a charge of +1, it has 2 H at 1.80 to 1.87 Å, where O had 2 H at 0.97 Å, and lies 0.4 Å off the site, and 2 H atoms have moved 0.9 to 1.1 Å away from the defect's site. At a charge of −1, it has 1 H at 1.65 Å, where O had 2 H at 0.97 Å (of which 1 H is now 2.46 Å away), and lies 0.7 Å off the site, and one O atom has moved 1.7 Å off its site.", "These energies put the crystal 5 meV per atom above its competing phases of other formulas, which is within the functional's error, so it is taken as level with them, which narrows the chemical potentials' range or fixes them.", "Cl₂, H₂ and O₂ are taken as no richer than at 1000 K and 1 bar, and all else is at 0 K. With the Fermi level less than 2.00 eV above the valence-band top, or less than 0.45 eV below the conduction-band bottom, its energy is below zero, so it would form until it had pushed the Fermi level back. The supercell's shape and volume were held, and the strain around this Cl reaches its images, so the formation energies may be too high or too low.", "Only the nearest neighbours are listed, so longer bonds may be left out. HSE06 often makes so wide a gap too narrow, by a few tenths of an eV or, in the widest, by over 2 eV, so levels may lie further from one edge or both than is given, and one just inside the true gap may be missed. The edges' error also passes into the formation energies of charged states, and of those with a shallow or localised carrier."]}, "run_times": {"this_property": ["Our DFT code, r²SCAN single point, 2 runs (80 atoms): 17 s (12 k-points) and 28 s (48 k-points) on 16 vCPUs (AMD EPYC).", "Our DFT code, r²SCAN single point with band energies, 3 runs (80 atoms): from 13 s (30 k-points, bands at 4 k-points) to 34 s (12 k-points, bands at 22 k-points) on 16 vCPUs (AMD EPYC), summing to 66 s.", "Our DFT code, HSE06 single point with band energies (80 atoms, 8 k-points, bands at 1 k-point): 3.0 min on 32 vCPUs (AMD EPYC).", "Our DFT code, r²SCAN DFPT Γ-point phonons, permittivity and Born charges with their ground state (80 atoms, 12 k-points, further k-points of its own for the field's response): 3.4 min on 16 vCPUs (AMD EPYC).", "pydefect, finite-size charge corrections, 14 runs: 2 to 3 s each on 4 vCPUs, summing to 34 s.", "Our DFT code, r²SCAN+rVV10 single point, 4 runs (160 atoms, 1 k-point): from 53 s (charged cell) to 3.5 min (spin-polarised) on 4 vCPUs (Intel Xeon), summing to 9.8 min.", "Our DFT code, r²SCAN+rVV10 single point with band energies (80 atoms, 30 k-points, bands at 4 k-points): 2.2 min on 4 vCPUs (Intel Xeon).", "Its runs, timed or not, include those on the perfect crystal, and any on an element, but not those behind its hull of competing phases."]}}